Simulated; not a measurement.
{"formula": "BaIrGa4", "space_group": "Pmma", "property": "Bader charges", "method": {"name": "r²SCAN, with Bader's analysis of the density", "program": "our DFT code", "known_error": "In our tests on over 100 crystals, our DFT code's and VASP's mean charges of an element differed by 0.01 e in the median, and by about 0.3 e at most, in perchlorates, where our DFT code's match a calculation with all the electrons."}, "notes": ["Sites are numbered by element in the order of the structure's list, and are given only where an element's atoms differ by 0.05 e or more.", "A Bader charge is not an oxidation state: in a salt it's usually smaller, and in an alloy it also counts how the atoms share the space.", "Our own script averages the atoms' charges, and gives any maximum of the density on a bond between two like atoms of a non-metal or metalloid to those atoms.", "Electrons between the atoms, as in an electride, count as an atom's unless the density has a maximum there.", "The values leave out spin–orbit coupling."], "values": {"mean_charges_e": {"Ba": 1.21, "Ir": -1.47, "Ga": 0.06}, "charges_of_unlike_sites_e": {"Ga1": 0.4, "Ga2": -0.04, "Ga3": -0.05}, "mean_basin_volumes_Å3": {"Ba": 27.0, "Ir": 23.6, "Ga": 19.2}}, "structure": {"cell": {"a": 7.914, "b": 4.156, "c": 7.746}, "sites": [["Ba", "2e", 0.25, 0, 0.3948], ["Ir", "2e", 0.25, 0, 0.8312], ["Ga", "2a", 0, 0, 0], ["Ga", "2f", 0.25, 0.5, 0.0607], ["Ga", "4j", 0.0704, 0.5, 0.7345]], "relaxed_in": "r²SCAN", "starting_structure": "a calculated one, made by putting other elements into a structure from the Materials Project or the Crystallography Open Database and relaxing it with the learned potential PET-OMat"}, "ground_state": {"method": "r²SCAN", "program": "our DFT code", "energy_above_hull_meV_per_atom": 36, "magnetic_order": "none"}, "run_times": {"this_property": ["Our DFT code, r²SCAN single point with Bader charges (12 atoms, 350 k-points): 19 s on 16 vCPUs (AMD EPYC)."]}}